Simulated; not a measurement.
{"formula": "AlOCl", "space_group": "Pca2_1", "property": "lattice thermal conductivity", "of": {"temperature_K": 300}, "method": {"name": "the phonons' Boltzmann equation with three-phonon, four-phonon and isotope scattering, and wave-like tunnelling between branches, on forces from r²SCAN+rVV10", "program": "The DFT code, phono3py 4.13 and FourPhonon 1.3, with our own scripts for the force constants", "known_error": "In our test of r²SCAN+rVV10 near 300 K on 14 crystals of layers or chains, and none of molecules, it was typically a factor of 1.4 from the measured value, and mostly too high."}, "notes": ["The crystal is taken as perfectly ordered, and any mixing of its elements on one kind of site, as in a solid solution, would usually lower the conductivity, and greatly if their masses differ widely.", "The conductivity is a mean over directions, for the perfect lattice as it is at 0 K, whether or not that survives to this temperature.", "The force constants were fitted to the forces in 118 randomly displaced supercells, with Born charges found by perturbation theory with r²SCAN.", "Across weak bonds the value is the least sure: in three layered crystals, other random supercells moved it by 11 to 24%, and the ratio of the best direction to the worst by up to 37%.", "The strongest bonds set the cubic forces' share, which says little of a loosely held atom.", "The carriers' medians are weighted by the heat that each mode carries, and that of the free path needn't be the product of the other two. These medians follow whichever modes still carry the heat, so more scattering can raise them.", "The carriers' speed along a direction is only its part that way, and the figures that name no direction are of the mean.", "Branches are counted from the lowest at each wavevector.", "The phonons' mesh has 693 wavevectors, and a listed mode's share of the heat is that of all its equivalent wavevectors together. The modes nearest Γ also stand for the longer waves that the mesh misses, so their shares, and those of the lowest frequencies, depend on the mesh. The four-phonon rates are sampled at random, so the lifetime and share of a mode that is scattered mostly that way can be far off.", "Tunnelling between branches is in the conductivity, and is left out of the shares of the heat and of the medians.", "Wavevectors q are in the reciprocal axes of the conventional cell.", "The remaining notes are on the crystal's structure and ground state.", "The gap in r²SCAN+rVV10 is typically 20 to 30% too narrow, by our tests."], "caution": "Some of these results are doubtful; see the notes after them.", "structure": {"cell": {"a": 5.491, "b": 8.154, "c": 4.918}, "sites": [["Al", "4a", 0.0884, 0.0986, 0], ["O", "4a", 0.1266, 0.0405, 0.3472], ["Cl", "4a", 0.006, 0.6637, 0.3947]], "relaxed_in": "r²SCAN+rVV10", "starting_structure": "a calculated one from the Materials Cloud three-dimensional crystals database, as copied in the data set Massive Atomic Diversity"}, "values": {"conductivity_W_per_m_K": 5.8, "conductivity_by_axis_W_per_m_K": {"a": 7.7, "b": 0.52, "c": 9.1}, "isotopically_pure_conductivity_W_per_m_K": 5.9, "conductivity_in_100_nm_grains_W_per_m_K": 5.2, "conductivity_by_axis_within_one_100_nm_grain_W_per_m_K": {"a": 7.1, "b": 0.41, "c": 8.2}, "frequency_below_which_heat_is_carried_in_100_nm_grains_cm-1": {"50%": 261, "90%": 426}, "percent_of_heat_by_the_lowest_three_branches_in_100_nm_grains": 11, "lattice_thermal_diffusivity_mm2_per_s": 3.5, "isochoric_heat_capacity_MJ_per_m3_K": 1.66, "heat_carriers": {"median_free_path_nm": 8.0, "median_speed_km_per_s": 3.7, "median_lifetime_ps": 2.4, "percent_of_heat_capacity_that_carries_half_the_heat": 9.4}, "heat_carriers_along_the_best_direction": {"median_speed_km_per_s": 3.3, "median_lifetime_ps": 2.5, "percent_of_heat_capacity_that_carries_half_the_heat": 5.4}, "heat_carriers_along_the_worst_direction": {"median_speed_km_per_s": 1.9, "median_lifetime_ps": 11, "percent_of_heat_capacity_that_carries_half_the_heat": 0.13}, "frequency_below_which_heat_is_carried_cm-1": {"50%": 260, "90%": 415}, "percent_of_heat_by_frequency_cm-1": {"0 to 50": 9, "50 to 100": 8, "100 to 150": 7, "150 to 200": 8, "200 to 250": 14, "250 to 300": 20, "300 to 350": 13, "350 to 400": 9, "400 to 450": 5, "450 to 500": 3, "over 500": 4}, "percent_of_heat_by_branch": {"1": 4, "2": 4, "3": 4, "4": 2, "5": 2, "6": 1, "7 to 36": 83}, "modes_that_carry_the_most_heat": [{"branch": 3, "at": "q = (0, 0, 1/11)", "equivalent_wavevectors": 2, "frequency_cm-1": 37, "speed_km_per_s": 4.9, "lifetime_ps": 17, "percent_of_heat": 0.8}, {"branch": 3, "at": "q = (0, 1/7, 1/11)", "equivalent_wavevectors": 4, "frequency_cm-1": 40, "speed_km_per_s": 4.8, "lifetime_ps": 9.5, "percent_of_heat": 0.7}, {"branch": 2, "at": "q = (0, 1/7, 1/11)", "equivalent_wavevectors": 4, "frequency_cm-1": 27, "speed_km_per_s": 3.4, "lifetime_ps": 11, "percent_of_heat": 0.4}, {"branch": 16, "at": "q = (1/9, 1/7, 2/11)", "equivalent_wavevectors": 8, "frequency_cm-1": 269, "speed_km_per_s": 5.2, "lifetime_ps": 3.5, "percent_of_heat": 0.4}, {"branch": 17, "at": "q = (2/9, 3/7, 4/11)", "equivalent_wavevectors": 8, "frequency_cm-1": 274, "speed_km_per_s": 5.6, "lifetime_ps": 3.0, "percent_of_heat": 0.4}, {"branch": 16, "at": "q = (1/9, 2/7, 2/11)", "equivalent_wavevectors": 8, "frequency_cm-1": 269, "speed_km_per_s": 5.2, "lifetime_ps": 3.4, "percent_of_heat": 0.3}, {"branch": 16, "at": "q = (4/9, 1/7, 5/11)", "equivalent_wavevectors": 8, "frequency_cm-1": 257, "speed_km_per_s": 5.5, "lifetime_ps": 2.9, "percent_of_heat": 0.3}, {"branch": 3, "at": "q = (0, 1/7, 0)", "equivalent_wavevectors": 2, "frequency_cm-1": 20, "speed_km_per_s": 3.3, "lifetime_ps": 19, "percent_of_heat": 0.3}], "heat_capacity_weighted_anharmonic_linewidth_percent_of_frequency": 2.4, "cubic_forces_at_classical_thermal_displacements_percent_of_harmonic": 16, "four_phonon_percent_of_heat_carrying_phonons_scattering": 19, "tunnelling_percent_of_conductivity": 3}, "ground_state": {"method": "r²SCAN+rVV10", "program": "dft", "energy_above_hull_meV_per_atom": 40, "magnetic_order": "none"}, "notes_on_the_results": {"notes": ["The conductivity would be 29% higher without four-phonon scattering, and 3% lower in the relaxation-time approximation.", "Our own correction for the longest sound waves, which phono3py's mesh samples poorly, gives 2% of the conductivity.", "The grains' walls are taken to scatter every phonon. The conductivity in grains includes 0.19 W/(m K) of tunnelling, which was calculated again with the walls' scattering added to the modes' widths. The values by axis within one grain include tunnelling.", "Tunnelling isn't calculated again for the mean values without four-phonon scattering and with one isotope of each element, but is held at 0.19 W/(m K).", "By the fitted force constants, the lowest optical mode at Γ is 40 cm⁻¹, with 59% of its kinetic energy on Cl, 23% on O and 18% on Al; and the lowest mode of the waves that double the cell, at q = (0, 1/2, 0), is 19 cm⁻¹, moving the atoms mostly along a, with 47% of its kinetic energy on Al, 30% on O and 23% on Cl. Under 40 cm⁻¹ the fit can be off by tens of cm⁻¹, and can hide a weak instability. A mode can be low because its atoms are heavy, so these shares needn't show which atom is held most loosely.", "In its harmonic spectrum, by frozen waves, a mode at Γ or on the zone's boundary is too soft, beside the calculation's noise, to be sure of its frequency or that it's real.", "The remaining notes are on the crystal's structure and ground state.", "Another structure of this formula, one from the Materials Project in space group Pmmn, lies 35 meV per atom below the crystal."]}, "run_times": {"this_property": ["Drawing of randomly displaced supercells: 2 s on 4 vCPUs (AMD EPYC).", "r²SCAN+rVV10 single point, 100 runs: from 5 s (36 atoms, 2×2×2 k-mesh) to 22 s (60 atoms, 2×2×2 k-mesh) on 16 vCPUs, summing to 14 min.", "r²SCAN+rVV10 single point, 22 runs: from 9 s (36 atoms, 6 k-points) to 16 s (48 atoms, 4 k-points) on 4 vCPUs (AMD EPYC), summing to 4.3 min.", "r²SCAN DFPT permittivity and Born charges with their ground state (12 atoms, 54 k-points, further k-points of its own for the field's response): 11 s on 16 vCPUs (AMD EPYC).", "phono3py and FourPhonon, phonon Boltzmann transport with three-phonon scattering and randomly sampled four-phonon processes, after a fit of force constants to given forces (12 atoms, 693 three-phonon q-points): 4.3 min on 16 vCPUs (AMD EPYC).", "Together these used 5.1 vCPU-hours."]}}